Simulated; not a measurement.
{"material": "amorphous SiO₂/largely crystalline HfO₂ with an oxide layer of 75% Zr and 25% Ca", "family": "dipole layers between amorphous silica and largely crystalline hafnia", "design": {"dopant": "Zr", "codopant": "Ca", "share": 25}, "added_cations_1e14_per_cm2": {"Ca": 1.81, "Zr": 5.44}, "method": "Learned potentials made this structure. NEP89 quenched the two films, and PET-MAD relaxed them, and then, with every mass set to 25 u, melted the middle of the stack at 5000 K, held it at 3200 K for 4.5 ps, cooled it to 1400 K in 9 ps and then to 100 K, and relaxed it. r²SCAN at 500 eV (PAW, Γ point, dipole correction) then relaxed it for up to 12 steps, towards 0.12 eV/Å. Atoms tagged 0 stayed where the potentials put them, and those tagged 2 moved as one body. The undoped stacks' and crystalline oxides' values were calculated beforehand in the DFT code, with the same PAW files. A threshold shift is the vacuum step of a blank, which is the same stack with a layer of HfO₂, less this stack's.", "check_against_measurements": "This method missed its check: for six elements, differences between mean shifts were 0.32 V off, where 0.25 was allowed and predicting no change gives 0.44. That supports a large change's direction, and not its size. The other quantities are unchecked. No measured shift was compared for Ca. No measured shift was compared for Zr.", "limits": "There is no silicon channel, gate metal or fixed charge, and the layer was put at the interface by hand. The potentials have no explicit long-range electrostatics. PET-MAD's energies favour large dipoles more than r²SCAN's do, so it probably exaggerates differences between layers. The slab's free faces can set its gap. The melt's height is fixed by an assumed volume for each oxide, which the added thickness mostly repeats.", "note": "This is one small glass. Its step scatters from glass to glass by 0.6 to 1.2 V, depending on the layer, so only the mean of many is a prediction. A state's shares are as the DFT code divides it among the atoms, and another division would give other shares.", "zero_of_the_shifts": "The blank only adds HfO₂ to HfO₂, which should shift nothing, yet its vacuum step lies 0.26 ± 0.05 V from that of the stack with no layer, for an unknown cause. So the zero of these shifts is unsure by about that much, and those from the blank were mostly more negative than the measured ones.", "threshold_shift_of_all_cells_V": {"mean": -0.308, "standard_error": 0.065, "cells": 126, "mean_from_the_stack_with_no_layer": -0.053}, "r2SCAN": {"vacuum_step_hafnia_less_silica_eV": -1.156, "slab_gap_eV": 4.327, "highest_filled_state_shares": {"Si": 0.0, "O": 0.95, "Hf": 0.04, "Zr": 0.0, "Ca": 0.0}, "lowest_empty_state_shares": {"Si": 0.0, "O": 0.35, "Hf": 0.09, "Zr": 0.55, "Ca": 0.0}, "threshold_shift_V": -0.623, "largest_force_left_eV_per_angstrom": 0.731, "dopants": {"Ca": {"effective_coordination_number": 5.06, "oxygen_bond_angstrom": 2.418, "share_of_its_oxygens_on_Si": 0.82, "share_of_its_oxygens_on_Hf": 0.27}, "Zr": {"effective_coordination_number": 5.62, "oxygen_bond_angstrom": 2.099, "share_of_its_oxygens_on_Si": 0.25, "share_of_its_oxygens_on_Hf": 0.71}}, "Si_O_Si_bridges": 43, "oxygens_on_one_Si": 11, "O_O_bonds": 0}, "structure_from_the_learned_potentials": {"cell_angstrom": [10.5, 10.5, 29.0], "elements": "Si O O Si O O O O O O O O O O Si O O O O Si O Si O Si O O O Si O O Si O Si Si O O O O O Si O O Si Si Si Si Si O O O O O O Si Si O O O Si Si Si Si O O O O O O Si Si O O O O O Hf O O Hf Hf O O O Hf Hf O Hf O Hf O O Hf O O O O O O O O O O Hf Hf O Hf O Hf Hf Hf O O Hf O O O O O O O O Hf O O O O O O Hf O O Hf O Hf Hf O Hf O Hf Hf Hf O O O Zr Zr O O O O Ca Zr O Zr O Zr O O O Ca O O O O Zr O", "tags": "0110000011001011011111110101001001100110111010111110011011000011000001101222211212122212221112222212212111211111211122111211212112221111222121221111111111111111111111", "positions_angstrom": [[5.218, 5.362, 8.068], [1.783, 0.078, 14.184], [8.924, 3.515, 9.251], [4.324, 3.213, 6.18], [1.137, 1.319, 5.995], [6.629, 0.207, 6.198], [0.399, 10.289, 8.15], [4.559, 6.758, 7.509], [3.025, 3.955, 10.195], [0.323, 1.562, 12.645], [2.836, 3.386, 5.538], [2.194, 7.564, 6.725], [1.125, 8.663, 9.993], [7.838, 1.337, 8.315], [1.673, 3.55, 9.4], [8.673, 6.135, 9.917], [4.456, 1.588, 6.308], [9.104, 8.766, 9.941], [3.169, 7.694, 11.319], [7.99, 10.433, 14.265], [5.297, 5.004, 9.654], [4.672, 0.437, 9.874], [4.392, 2.009, 9.935], [4.765, 3.565, 10.395], [0.028, 6.51, 5.577], [9.535, 10.068, 13.845], [10.154, 7.907, 7.73], [2.719, 8.821, 10.211], [5.563, 3.87, 5.303], [4.366, 4.037, 7.602], [10.168, 2.334, 11.373], [4.326, 9.26, 6.357], [7.028, 4.199, 6.005], [9.55, 4.988, 9.176], [9.536, 7.014, 12.104], [3.38, 8.829, 8.721], [7.637, 2.713, 6.214], [5.87, 10.288, 10.768], [4.871, 3.562, 12.027], [1.472, 2.885, 6.274], [7.032, 6.741, 15.891], [7.116, 7.97, 11.379], [6.228, 9.235, 11.952], [0.607, 7.782, 6.407], [1.445, 7.492, 15.09], [0.201, 0.11, 6.528], [8.61, 7.487, 10.866], [4.454, 6.572, 13.799], [9.65, 3.778, 11.895], [8.861, 1.53, 10.81], [2.734, 2.56, 14.828], [1.792, 2.91, 7.866], [9.182, 0.542, 6.217], [3.672, 7.724, 12.914], [7.962, 2.283, 9.621], [9.522, 5.233, 7.626], [6.658, 2.861, 10.349], [0.951, 2.422, 10.376], [10.381, 8.952, 8.962], [7.81, 1.194, 6.713], [5.103, 0.162, 6.75], [3.623, 8.076, 7.296], [0.65, 4.847, 9.538], [7.516, 9.639, 15.573], [5.194, 0.178, 8.357], [0.514, 9.245, 5.693], [6.644, 5.122, 7.3], [0.252, 3.848, 5.801], [9.777, 5.136, 6.039], [0.293, 0.572, 13.947], [8.826, 4.579, 14.289], [8.309, 4.967, 5.318], [0.293, 2.196, 19.641], [5.53, 8.743, 21.872], [5.531, 6.024, 21.688], [2.033, 7.279, 23.269], [2.032, 6.025, 21.688], [7.392, 2.142, 19.727], [8.981, 6.391, 19.603], [5.528, 2.023, 23.261], [7.32, 10.224, 20.152], [3.778, 0.73, 23.626], [3.747, 10.177, 19.851], [7.279, 9.861, 22.158], [0.28, 4.616, 22.175], [2.027, 3.498, 21.879], [3.919, 9.05, 18.085], [7.276, 3.17, 23.695], [9.026, 2.023, 23.263], [9.029, 3.502, 21.882], [7.887, 1.59, 14.406], [2.185, 0.954, 15.989], [3.552, 2.178, 19.585], [7.279, 8.425, 23.691], [2.023, 0.775, 21.674], [9.034, 6.03, 21.694], [9.026, 0.776, 21.674], [2.031, 8.745, 21.871], [2.002, 5.08, 18.128], [0.277, 3.17, 23.697], [5.528, 0.772, 21.673], [5.603, 5.051, 18.093], [3.779, 4.613, 22.168], [2.066, 4.294, 15.599], [9.014, 2.38, 17.742], [5.576, 6.303, 19.636], [3.781, 8.427, 23.69], [2.09, 6.495, 19.571], [7.218, 3.65, 18.361], [1.918, 0.981, 19.573], [7.23, 7.415, 19.141], [3.811, 4.911, 20.013], [5.53, 7.277, 23.27], [0.927, 8.683, 16.033], [3.98, 7.449, 19.672], [3.646, 10.343, 16.614], [7.276, 0.729, 23.63], [3.783, 5.982, 23.642], [5.059, 7.692, 17.103], [0.251, 10.104, 20.018], [0.04, 4.158, 16.245], [3.78, 9.862, 22.154], [7.301, 4.918, 20.065], [0.236, 4.95, 20.048], [7.28, 5.982, 23.648], [1.303, 0.218, 17.795], [9.03, 8.748, 21.88], [0.159, 7.454, 19.536], [8.987, 0.82, 19.511], [5.53, 3.497, 21.876], [0.288, 5.983, 23.651], [2.026, 2.023, 23.262], [9.021, 5.037, 18.117], [5.672, 0.909, 19.526], [7.286, 8.633, 17.276], [0.031, 6.603, 14.819], [0.281, 9.864, 22.156], [0.275, 0.728, 23.631], [9.032, 7.28, 23.276], [0.234, 8.899, 17.958], [7.279, 4.616, 22.173], [2.125, 8.094, 18.265], [3.777, 3.171, 23.691], [0.284, 8.426, 23.69], [4.891, 6.226, 15.746], [0.314, 3.768, 18.371], [2.244, 7.951, 13.709], [7.102, 10.114, 12.971], [9.167, 7.508, 17.323], [2.52, 6.422, 15.736], [2.729, 2.873, 12.571], [8.983, 2.767, 15.71], [5.557, 2.455, 18.075], [10.22, 5.38, 13.088], [3.297, 10.311, 10.577], [8.802, 5.846, 16.095], [4.883, 8.828, 12.771], [5.875, 9.922, 18.147], [1.499, 4.589, 13.609], [7.025, 3.039, 12.579], [0.065, 1.46, 15.328], [7.538, 4.041, 16.351], [4.047, 4.465, 16.2], [2.077, 2.754, 17.337], [3.864, 3.707, 18.295], [8.87, 9.924, 18.032]]}, "structure_after_r2SCAN": {"cell_angstrom": [10.5, 10.5, 29.0], "elements": "Si O O Si O O O O O O O O O O Si O O O O Si O Si O Si O O O Si O O Si O Si Si O O O O O Si O O Si Si Si Si Si O O O O O O Si Si O O O Si Si Si Si O O O O O O Si Si O O O O O Hf O O Hf Hf O O O Hf Hf O Hf O Hf O O Hf O O O O O O O O O O Hf Hf O Hf O Hf Hf Hf O O Hf O O O O O O O O Hf O O O O O O Hf O O Hf O Hf Hf O Hf O Hf Hf Hf O O O Zr Zr O O O O Ca Zr O Zr O Zr O O O Ca O O O O Zr O", "tags": "0110000011001011011111110101001001100110111010111110011011000011000001101222211212122212221112222212212111211111211122111211212112221111222121221111111111111111111111", "positions_angstrom": [[5.218, 5.362, 8.068], [1.959, 0.535, 13.713], [8.848, 3.597, 9.216], [4.324, 3.213, 6.18], [1.137, 1.319, 5.995], [6.629, 0.207, 6.198], [0.399, 10.289, 8.15], [4.559, 6.758, 7.509], [2.979, 4.032, 10.165], [0.123, 2.046, 12.747], [2.836, 3.386, 5.538], [2.194, 7.564, 6.725], [1.121, 8.647, 10.002], [7.838, 1.337, 8.315], [1.645, 3.604, 9.366], [8.669, 6.269, 9.878], [4.456, 1.588, 6.308], [9.062, 8.902, 9.873], [3.33, 7.752, 11.224], [8.176, 10.605, 14.114], [5.256, 5.046, 9.655], [4.614, 0.516, 9.824], [4.248, 2.068, 9.794], [4.69, 3.588, 10.322], [0.028, 6.51, 5.577], [9.696, 10.241, 13.613], [10.154, 7.907, 7.73], [2.722, 8.852, 10.189], [5.563, 3.87, 5.303], [4.366, 4.037, 7.602], [10.092, 2.63, 11.332], [4.326, 9.26, 6.357], [7.028, 4.199, 6.005], [9.522, 5.061, 9.188], [9.532, 7.287, 12.035], [3.38, 8.829, 8.721], [7.637, 2.713, 6.214], [5.87, 10.549, 10.755], [4.793, 3.452, 11.954], [1.472, 2.885, 6.274], [7.219, 6.931, 15.524], [7.1, 8.164, 11.326], [6.282, 9.466, 11.89], [0.607, 7.782, 6.407], [1.609, 7.875, 14.887], [0.201, 0.11, 6.528], [8.571, 7.639, 10.804], [4.592, 6.784, 13.667], [9.736, 4.171, 11.63], [8.733, 1.792, 10.91], [2.869, 2.86, 14.754], [1.792, 2.91, 7.866], [9.182, 0.542, 6.217], [3.813, 7.917, 12.802], [7.89, 2.367, 9.562], [9.522, 5.233, 7.626], [6.518, 2.89, 10.183], [0.891, 2.485, 10.353], [10.381, 8.952, 8.962], [7.81, 1.194, 6.713], [5.103, 0.162, 6.75], [3.623, 8.076, 7.296], [0.643, 4.914, 9.476], [7.703, 9.766, 15.373], [5.194, 0.178, 8.357], [0.514, 9.245, 5.693], [6.644, 5.122, 7.3], [0.252, 3.848, 5.801], [9.777, 5.136, 6.039], [0.39, 0.809, 13.807], [9.236, 4.831, 14.146], [8.309, 4.967, 5.318], [0.547, 2.584, 19.42], [5.805, 9.209, 21.482], [5.806, 6.49, 21.298], [2.309, 7.745, 22.88], [2.308, 6.491, 21.298], [7.625, 2.582, 19.426], [9.244, 6.786, 19.192], [5.803, 2.489, 22.871], [7.606, 10.614, 19.701], [4.053, 1.196, 23.236], [3.989, 10.605, 19.492], [7.554, 10.327, 21.768], [0.556, 5.082, 21.785], [2.303, 3.964, 21.489], [3.987, 9.464, 17.723], [7.552, 3.637, 23.305], [9.302, 2.49, 22.874], [9.305, 3.968, 21.493], [8.108, 1.746, 14.334], [2.45, 1.123, 15.684], [4.048, 2.601, 19.444], [7.554, 8.891, 23.302], [2.299, 1.241, 21.284], [9.309, 6.496, 21.304], [9.302, 1.242, 21.285], [2.307, 9.212, 21.481], [2.29, 5.3, 17.73], [0.553, 3.636, 23.307], [5.804, 1.239, 21.284], [5.86, 5.434, 17.715], [4.055, 5.079, 21.778], [2.322, 4.767, 15.219], [9.318, 2.753, 17.491], [5.742, 6.808, 19.205], [4.057, 8.893, 23.3], [2.334, 6.784, 19.188], [7.477, 4.049, 18.045], [2.307, 1.496, 19.185], [7.476, 7.872, 18.903], [4.073, 5.353, 19.612], [5.806, 7.743, 22.88], [1.114, 9.165, 15.721], [4.117, 7.899, 19.444], [3.956, 10.466, 15.976], [7.552, 1.195, 23.241], [4.059, 6.448, 23.253], [5.25, 7.923, 17.083], [0.527, 10.539, 19.579], [0.479, 4.283, 15.961], [4.056, 10.328, 21.764], [7.57, 5.384, 19.666], [0.538, 5.373, 19.655], [7.556, 6.448, 23.258], [2.045, 0.249, 17.597], [9.306, 9.214, 21.49], [0.448, 7.863, 19.304], [9.269, 1.312, 19.183], [5.806, 3.964, 21.486], [0.563, 6.449, 23.261], [2.302, 2.489, 22.872], [9.305, 5.373, 17.748], [5.888, 1.37, 19.172], [7.601, 9.267, 17.318], [0.246, 6.926, 14.624], [0.557, 10.33, 21.766], [0.55, 1.195, 23.241], [9.308, 7.746, 22.886], [0.541, 9.245, 17.776], [7.555, 5.082, 21.783], [2.346, 8.212, 17.778], [4.053, 3.637, 23.302], [0.56, 8.892, 23.3], [5.183, 6.544, 15.624], [0.6, 4.07, 18.071], [2.376, 8.289, 13.494], [7.189, 10.427, 12.834], [9.414, 7.856, 17.176], [2.683, 6.812, 15.521], [2.676, 2.771, 12.475], [9.302, 3.077, 15.415], [5.835, 2.833, 17.678], [10.437, 5.671, 12.832], [3.267, 10.358, 10.542], [8.98, 6.214, 15.802], [4.95, 9.092, 12.713], [5.979, 10.386, 17.782], [1.748, 4.9, 13.294], [6.752, 2.488, 12.45], [0.258, 1.495, 15.296], [7.831, 4.303, 16.038], [4.261, 4.766, 15.902], [2.39, 2.74, 17.484], [4.14, 4.039, 17.984], [9.218, 10.409, 17.663]]}, "run_times": ["melt and quench of 2 cells with the learned potential PET-MAD, 64 runs (166 atoms): 1,982 to 6,646 s each on 4 vCPUs (AMD EPYC, Intel Xeon).", "r²SCAN relaxation, 126 runs (166 atoms): 110 to 870 s each on 16 vCPUs (AMD EPYC, Intel Xeon).", "HSE06 single point, 4 runs (166 atoms): 451 to 991 s each on 16 vCPUs (AMD EPYC, Intel Xeon)."]}